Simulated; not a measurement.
{"formula": "Fr2LiYbI6", "space_group": "Fm-3m", "property": "magnetic ordering temperature, exchange couplings and magnons", "method": {"name": "r²SCAN linear response, with a classical Monte Carlo", "program": "The DFT code and UppASD 6.0.2", "known_error": "Our tests had too few crystals with such spins to give its error, but a weak ferromagnet's temperature can be over ten times too high."}, "notes": ["These values belong to the calculated collinear order, which may well not be the real one, and another order would have others.", "The spins are turned slightly, with all the electrons free to relax, and the energy is mapped on E = −Σ J e·e over pairs of unit vectors, so a positive J favours parallel spins.", "The response is on a k-mesh of 216 points, with 112 empty bands and a smearing of 0.1 eV.", "The Curie–Weiss temperature is much rougher than an ordering temperature, and can have the wrong sign where couplings compete.", "The remaining notes are on the crystal's structure and ground state.", "Nearly all the compounds of Fr from which the hull is built are copies of like elements' compounds, so a missing competing phase is likelier than usual.", "r²SCAN binds trivalent Yb too weakly, by about 0.6 eV for each Yb atom beyond its usual error, and divalent YbCl₂ by 0.4, in our tests against measurement. It also puts Yb's filled 4f levels too high, which narrows the gap of a compound of divalent Yb or closes it.", "r²SCAN+rVV10 can give a metal moments that are too large, or that the real one lacks, and can choose the wrong order."], "caution": "Some of these results are doubtful; see the notes after them.", "values": {"curie_temperature_K": null}, "structure": {"cell": {"a": 11.854}, "sites": [["Fr", "8c", 0.25, 0.25, 0.25], ["Li", "4a", 0, 0, 0], ["Yb", "4b", 0.5, 0.5, 0.5], ["I", "24e", 0.2479, 0, 0]], "relaxed_in": "r²SCAN+rVV10", "starting_structure": "a guess, made by putting other elements into another crystal's structure, with its cell estimated from like compounds, by learned potentials and a fit to DFT's volumes"}, "ground_state": {"method": "r²SCAN+rVV10", "program": "dft", "energy_above_hull_meV_per_atom": 0, "magnetic_order": "ferromagnetic", "kind_of_order_is_decided_in_this_method": false}, "notes_on_the_results": {"notes": ["Because of the f moments of Yb, none of the figures below is given as a value.", "An oxide or a halide without a gap is often a false metal, whose couplings can be far from the real crystal's.", "In this calculation it is a metal. Its spins are Yb 0.89 μB, with what they induce around them. Spin–orbit coupling is left out, and the functional describes the f moments of Yb badly, so what follows may be far from the truth.", "The chief couplings in meV, each with the first atom's number of such neighbours: Yb–Yb +0.05 (6 at 8.38 Å), −0.04 (6 at 8.38 Å).", "All of one atom's couplings add up to: Yb +0.04 meV. The model fades them out between 7 and 14 Å, and each sum is of the faded ones, though the chief couplings are given whole. Pairs that the crystal's symmetry relates have different couplings in this order, which no Heisenberg model on a rigid lattice would give. One cause may be that the order strains the cell, so that the pairs' lengths differ from those listed by up to 0.04 Å. The couplings are therefore averaged, and then add up to: Yb +0.04 meV.", "In the model this order is stable against every small turn, so no spiral, canting or other order lies lower. That is for the averaged couplings. With those that were calculated, a small turn lowers this order's energy markedly, so a canted state or another order may lie lower.", "In a classical Monte Carlo (UppASD) it orders at 0.13 K, against 0.16 K in mean field. Moments this small change their size as they turn, which the model leaves out, so the temperatures may be wrong by a factor of two or more. The Curie–Weiss temperature is +0.16 K.", "Magnons, by UppASD's linear spin-wave theory without anisotropy: their band is 0.12 meV wide, and the stiffness D of ħω = Dq² is 1.1 meV Å². That is an exchange stiffness A of 0.00 pJ/m. But the long waves depend too much on distant couplings for that to be given as a value. The higher magnons would be broadened by the electrons' spin flips. The model holds these small moments at a fixed size, so its magnons may be far off.", "Since the couplings that were calculated leave this order far from stable, neither its ordering temperatures nor its magnons count as values.", "The remaining notes are on the crystal's structure and ground state.", "The magnetic order is undecided, since the lowest states are too close to rank with confidence. The spins lie 8.3 Å or more apart and hardly couple, so they would be paramagnetic at all but the lowest temperatures.", "A distortion to a lower symmetry strains the crystal by up to 1.0%, which is averaged out in the structure that is given.", "With an open 4f shell on Yb, the crystal may really have a gap: in our tests r²SCAN left none in NaYbS₂, to which HSE06 gave 2.2 eV."]}, "run_times": {"this_property": ["r²SCAN single point (10 atoms, 50 k-points, spin-polarised, light settings): 52 s on 4 vCPUs (Intel Xeon).", "r²SCAN single point with exchange couplings (10 atoms, 6×6×6 k-mesh, spin-polarised): 10 min on 16 vCPUs (Intel Xeon).", "UppASD, classical Heisenberg Monte Carlo temperature scan with the model's ground state and spin waves (1 spin and 9 couplings per cell, supercells of some thousands of spins): 17 s on 16 vCPUs (AMD EPYC).", "Together these used 2.8 vCPU-hours."]}}